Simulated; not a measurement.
{"material": "amorphous Si₈₄B₁₆ oxynitride with 83% N", "family": "silicate glasses and oxynitrides", "design": {"base": "Si", "second": "B", "second_percent": 16, "third": null, "third_percent": 0, "fourth": null, "fourth_percent": 0, "nitrogen": 83}, "nominal_atomic_percent": {"B": 6.79, "N": 47.78, "O": 9.79, "Si": 35.64}, "method": "One cell of this glass, which learned potentials quenched from the melt and DFT then relaxed. One cell's values scatter about the glass's. Springs kept the hot anions from pairing. So fast a quench leaves more disorder than a real glass has, and the composition may really crystallise or unmix. VASP then calculated the cells in r²SCAN+rVV10 at one k-point, without spin. A cell counts as relaxed if no force is over 0.15 eV/Å. A learned potential proposes how the ions follow a strain or a field, and directions in which it slides are pinned. That can leave one cell's modulus a fifth too high. The moduli are Voigt's averages, an upper bound. Neighbours are counted within 1.32 times the cation's usual distance to its three nearest anions, and their means are over the cations. The mean bond length averages each kind of bond's median. The formation energy is from the elements' crystals and molecules, whose runs had their own cutoff and k-meshes, with no correction. The electrons' responses are plain r²SCAN's. The spectrum is of independent electrons on a finer mesh, with the empty bands raised by HSE06's shift. Tauc's line is fitted where α is 30,000 to 200,000 per cm, and no gap is given where it ends well below the cells' lowest transitions. The index is at 633 nm, from ε∞ in a finite field, with that spectrum's dispersion.", "check_against_measurements": {"summary": "Against measurements on dense films and bulk glasses of oxides and oxynitrides, this method's mean error, and its root-mean-square error in a change, were: density 1% low and 5% (45 cases); Young's modulus 18% low and 21% (29 cases); index 1% high and 3% (34 cases); dielectric constant κ 3% low and 37% (76 cases); Tauc gap 13% low and 23% (31 cases, and 1 with no value). Over amorphous materials of all sorts, they were 1% high and 2% for 50 bond lengths, and 1% high and 13% for 53 coordination numbers. No formation energy or thermal conductivity was compared.", "properties": {"density": {"bar": "met", "least_change_taken_as_resolved": "12%"}, "Young's modulus": {"bar": "missed, with an error in a change of 21% (23% among films), against a bar of 11% and 64% for predicting no change", "least_change_taken_as_resolved": "26%"}, "refractive index": {"bar": "missed, with an error in a change of 4.1% among films, against a bar of 3.5% and 19% for predicting no change", "least_change_taken_as_resolved": "7%"}, "dielectric constant κ": {"bar": "missed, with an error in a change of 37% (45% among films), against a bar of 15% and 90% for predicting no change", "least_change_taken_as_resolved": "45%"}, "Tauc gap": {"bar": "missed, with an error in a change of 23%, against a bar of 9% and 39% for predicting no change", "least_change_taken_as_resolved": "26%"}, "mean bond length": {"bar": "missed, with an error in a change of 2.7% among films, against a bar of 2% and 22% for predicting no change", "least_change_taken_as_resolved": "4%"}, "mean coordination number": {"bar": "missed, with an error in a change of 13% (15% among films), against a bar of 10% and 69% for predicting no change", "least_change_taken_as_resolved": "17%"}}}, "caution": "Some of these results are doubtful; see the notes after them.", "atoms_in_the_cell": {"B": 7, "N": 47, "O": 10, "Si": 35}, "density_g_per_cm3": 2.829, "youngs_modulus_gpa": 216.913, "mean_coordination": 3.833, "mean_bond_length_angstrom": 1.688, "formation_energy_ev_per_atom": -1.339, "static_dielectric_constant": 7.184, "refractive_index": 1.932, "tauc_gap_ev": 4.61, "bulk_modulus_gpa": 148.465, "shear_modulus_gpa": 86.317, "electronic_dielectric_constant": 3.636, "hse06_gap_between_levels_at_gamma_ev": 3.763, "failures": [], "structure_from_the_learned_potential": {"cubic_cell_side_angstrom": 10.329, "positions_angstrom": {"B": [[3.981, 7.294, 8.762], [8.478, 9.153, 0.164], [4.598, 1.144, 8.126], [6.614, 4.128, 5.854], [6.469, 2.457, 7.553], [0.325, 4.896, 8.162], [0.008, 6.947, 2.098]], "N": [[7.466, 8.096, 0.601], [3.194, 6.815, 2.184], [8.554, 0.187, 0.778], [5.169, 7.888, 9.434], [2.081, 4.047, 2.923], [3.116, 1.78, 1.554], [9.906, 6.832, 5.15], [2.55, 0.201, 5.692], [5.358, 6.19, 0.866], [9.299, 8.969, 9.353], [4.062, 7.57, 7.366], [0.823, 4.127, 5.346], [2.677, 9.786, 3.425], [0.644, 5.784, 1.476], [8.548, 6.912, 7.583], [9.41, 4.196, 7.901], [3.469, 1.985, 7.743], [4.223, 10.121, 7.931], [0.903, 7.919, 2.754], [0.21, 2.722, 1.082], [6.915, 9.528, 2.896], [5.03, 1.099, 4.252], [7.517, 5.129, 6.272], [7.258, 4.509, 1.978], [7.717, 2.616, 0.041], [1.115, 4.559, 9.273], [9.35, 9.654, 7.061], [9.014, 7.416, 2.653], [3.532, 9.025, 1.144], [7.048, 5.398, 9.358], [3.654, 3.42, 5.216], [9.908, 1.785, 6.059], [10.181, 9.735, 4.499], [7.293, 1.687, 2.85], [2.429, 6.012, 5.228], [6.49, 3.586, 4.532], [3.035, 6.764, 9.652], [5.912, 1.536, 8.51], [5.725, 3.429, 6.864], [9.822, 1.484, 8.897], [0.999, 1.759, 3.725], [2.972, 4.482, 0.571], [4.762, 3.915, 2.678], [7.355, 7.892, 5.265], [5.64, 0.669, 0.824], [6.173, 6.852, 3.149], [3.465, 4.888, 7.647]], "O": [[5.128, 3.187, 0.089], [9.137, 4.837, 0.133], [6.816, 9.056, 7.814], [0.786, 5.919, 7.382], [7.769, 2.341, 7.289], [1.478, 10.179, 8.234], [9.106, 3.428, 3.822], [7.619, 0.456, 5.315], [5.015, 6.203, 5.424], [4.826, 8.81, 4.846]], "Si": [[2.273, 5.419, 1.875], [6.136, 1.962, 10.104], [8.386, 8.535, 7.901], [10.305, 2.804, 4.731], [6.69, 0.528, 4.018], [4.93, 2.942, 4.148], [4.031, 7.312, 0.701], [7.649, 4.331, 0.321], [10.184, 10.185, 8.448], [8.287, 6.679, 5.853], [8.049, 5.329, 7.921], [3.895, 10.129, 4.627], [6.458, 6.893, 10.109], [7.148, 0.413, 1.72], [9.989, 8.097, 3.937], [9.187, 0.221, 5.675], [9.244, 1.736, 0.174], [4.002, 3.327, 1.252], [5.797, 5.38, 2.325], [3.702, 6.206, 6.401], [9.325, 2.514, 7.573], [2.354, 4.341, 4.603], [3.994, 3.412, 6.935], [0.785, 5.817, 5.762], [2.711, 0.425, 7.353], [5.85, 7.458, 4.726], [1.525, 2.483, 2.262], [5.239, 8.777, 7.938], [7.602, 3.331, 3.23], [7.395, 7.903, 2.401], [1.398, 0.195, 4.354], [4.013, 0.313, 1.291], [2.729, 5.114, 9.264], [0.288, 4.41, 0.453], [2.498, 8.368, 2.472]]}}, "structure_relaxed_by_dft": {"cubic_cell_side_angstrom": 10.329, "positions_angstrom": {"B": [[3.983, 7.284, 8.756], [8.487, 9.146, 0.173], [4.602, 1.158, 8.13], [6.609, 4.129, 5.849], [6.471, 2.466, 7.546], [0.322, 4.892, 8.161], [0.004, 6.944, 2.083]], "N": [[7.469, 8.094, 0.603], [3.201, 6.816, 2.187], [8.56, 0.183, 0.785], [5.174, 7.876, 9.439], [2.084, 4.051, 2.928], [3.112, 1.788, 1.543], [9.899, 6.838, 5.145], [2.549, 0.2, 5.7], [5.36, 6.181, 0.864], [9.307, 8.971, 9.358], [4.074, 7.58, 7.366], [0.821, 4.136, 5.347], [2.669, 9.78, 3.43], [0.65, 5.782, 1.47], [8.534, 6.916, 7.582], [9.414, 4.192, 7.894], [3.468, 1.995, 7.744], [4.228, 10.129, 7.944], [0.903, 7.923, 2.742], [0.218, 2.718, 1.081], [6.909, 9.529, 2.892], [5.025, 1.097, 4.269], [7.517, 5.128, 6.27], [7.262, 4.503, 1.979], [7.719, 2.608, 0.043], [1.118, 4.551, 9.265], [9.357, 9.654, 7.061], [9.011, 7.418, 2.642], [3.528, 9.022, 1.143], [7.048, 5.389, 9.356], [3.652, 3.426, 5.218], [9.914, 1.781, 6.058], [10.174, 9.74, 4.493], [7.281, 1.683, 2.852], [2.422, 6.023, 5.237], [6.487, 3.587, 4.53], [3.041, 6.765, 9.648], [5.918, 1.54, 8.501], [5.724, 3.44, 6.865], [9.816, 1.482, 8.897], [1.011, 1.768, 3.734], [2.959, 4.482, 0.572], [4.757, 3.913, 2.674], [7.349, 7.889, 5.253], [5.639, 0.661, 0.811], [6.162, 6.846, 3.149], [3.461, 4.903, 7.646]], "O": [[5.127, 3.18, 0.09], [9.144, 4.818, 0.12], [6.824, 9.058, 7.82], [0.771, 5.93, 7.385], [7.771, 2.346, 7.274], [1.488, 10.186, 8.254], [9.108, 3.42, 3.819], [7.614, 0.442, 5.315], [5.014, 6.192, 5.424], [4.815, 8.798, 4.846]], "Si": [[2.275, 5.423, 1.884], [6.143, 1.958, 10.095], [8.398, 8.539, 7.909], [10.307, 2.808, 4.734], [6.682, 0.524, 4.018], [4.926, 2.94, 4.149], [4.036, 7.307, 0.697], [7.651, 4.323, 0.32], [10.19, 10.185, 8.452], [8.279, 6.681, 5.853], [8.051, 5.326, 7.918], [3.889, 10.125, 4.631], [6.464, 6.882, 10.113], [7.147, 0.413, 1.713], [9.99, 8.098, 3.931], [9.185, 0.222, 5.676], [9.246, 1.731, 0.182], [3.996, 3.329, 1.248], [5.795, 5.372, 2.321], [3.7, 6.222, 6.402], [9.326, 2.509, 7.574], [2.354, 4.35, 4.609], [3.999, 3.425, 6.935], [0.778, 5.827, 5.764], [2.717, 0.432, 7.362], [5.841, 7.448, 4.721], [1.531, 2.49, 2.264], [5.244, 8.786, 7.959], [7.599, 3.324, 3.232], [7.384, 7.902, 2.407], [1.393, 0.199, 4.364], [4.011, 0.318, 1.276], [2.722, 5.123, 9.264], [0.299, 4.402, 0.448], [2.501, 8.366, 2.468]]}}, "notes_on_the_results": {"known_limit": "Over the 6 cells of amorphous Si₈₄B₁₆ oxynitride with 83% N, 3 of the 40 B atoms have only two neighbours. The learned potential's fast quench often leaves such atoms, so boron's coordination here, and the properties that depend on it, needn't be a real glass's."}, "run_times": ["melt and quench on the learned potential PET-MAD-S 1.6 (with VASP's single points, to correct its pressure), 6 runs (97 to 101 atoms): 5,045 to 7,434 s each on 4 vCPUs (AMD EPYC, Intel Xeon).", "r²SCAN+rVV10 relaxation in VASP, 6 runs (97 to 101 atoms): 159 to 743 s each on 16 vCPUs (AMD EPYC, Intel Xeon).", "r²SCAN response to a field in VASP, 4 runs (97 to 101 atoms): 464 to 848 s each on 16 vCPUs (AMD EPYC, Intel Xeon).", "r²SCAN+rVV10 force constants in VASP, 4 runs (97 to 101 atoms): 328 to 3,524 s each on 16 vCPUs (AMD EPYC, Intel Xeon).", "r²SCAN+rVV10 elastic constants in VASP, 6 runs (97 to 101 atoms): 611 to 1,071 s each on 16 vCPUs (AMD EPYC).", "HSE06 levels in VASP, 4 runs (97 to 101 atoms): 94 to 154 s each on 16 vCPUs (AMD EPYC).", "r²SCAN optical spectrum in VASP, 4 runs (97 to 101 atoms): 221 to 496 s each on 16 vCPUs (AMD EPYC, Intel Xeon)."]}